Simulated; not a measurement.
{"formula": "CoAuS2", "space_group": "R-3m", "property": "spin–orbit splittings at the band edges", "method": {"name": "r²SCAN with spin–orbit coupling", "program": "dft", "known_error": "In our tests on 11 semiconductors with no atom heavier than tellurium, r²SCAN's split-off energies were typically 5% under the measured ones (in Carrier and Wei, arXiv:cond-mat/0403409), while its gaps are usually too narrow, and its spin splittings have had only one test against measurement (Sakano et al., arXiv:1205.3005)."}, "notes": ["The bands, and so the gap, were made self-consistent with spin–orbit coupling, with no atom moved.", "The crystal has an inversion, which with time reversal keeps every level twofold, so no band's spins are split.", "Coordinates of k are in the reciprocal axes of the conventional cell.", "The remaining notes are on the crystal's structure and ground state.", "With spin–orbit coupling a gap in r²SCAN is usually too narrow, so it needn't be nearer the real one than the gap without."], "structure": {"cell": {"a": 3.358, "c": 20.705}, "sites": [["Co", "3a", 0, 0, 0], ["Au", "3b", 0, 0, 0.5], ["S", "6c", 0, 0, 0.3883]], "relaxed_in": "r²SCAN", "starting_structure": "a calculated one from the Open Quantum Materials Database"}, "values": {"r²SCAN_gap_without_the_coupling_eV": 0.57, "r²SCAN_gap_with_the_coupling_eV": 0.47, "valence_top_at": "zone-boundary point k = (0, 0, 1.5)", "conduction_bottom_at": "near k = (0, 0.33, 0.85)", "valence_spin_splitting_meV": 0, "valence_spin_splitting_coefficient_α_eV_Å": 0, "conduction_spin_splitting_meV": 0, "conduction_spin_splitting_coefficient_α_eV_Å": 0}, "ground_state": {"method": "r²SCAN", "program": "dft", "energy_above_hull_meV_per_atom": 0, "magnetic_order": "none"}, "notes_on_the_results": {"notes": ["Without the coupling, neither edge is a threefold level that lies clear of the other bands, so no split-off energy is given.", "The remaining notes are on the crystal's structure and ground state.", "At its size, the gap in r²SCAN is typically 20 to 40% too narrow, by our tests, and can be under half the real one."]}, "run_times": {"this_property": ["r²SCAN+SOC single point with band energies (4 atoms, 256 k-points, with a search for the band edges over many further k-points): 12 s on 4 vCPUs (AMD EPYC)."]}}